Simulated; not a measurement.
{"formula": "BaTiO3", "space_group": "P4mm", "property": "the elastic constants, and the bulk, shear and Young's moduli", "method": {"name": "small strains, starting from the crystal as relaxed in PBE", "program": "our DFT code", "run_in": "PBE", "as_run": ["Our DFT code strained the relaxed crystal, in PBE."], "in_general": "The cell is strained slightly along each independent direction, its atoms are relaxed, and the elastic constants are read from the stresses, in the ground state's own method and magnetic order. The moduli are Hill's means for a dense polycrystal at 0 K. They say how a perfect crystal gives at first, and nothing of when it yields or breaks. Our DFT code, VASP or ABINIT gives the forces and stresses, and our own scripts fit the constants to them. Outside our DFT code they also relax the atoms, and they correct VASP's stress for its cutoff."}, "notes": ["Our DFT code strained the relaxed crystal, in PBE."], "caution": "Some of these results are doubtful; see the notes after them.", "structure": {"cell": {"a": 3.985, "c": 4.202}, "sites": [["Ba", "1a", 0, 0, 0], ["Ti", "1b", 0.5, 0.5, 0.4828], ["O", "1b", 0.5, 0.5, 0.0515], ["O", "2c", 0.5, 0, 0.531]], "relaxed_in": "PBE", "starting_structure": "a measured one from the Crystallography Open Database"}, "values": {"bulk_modulus_in_GPa": null, "shear_modulus_in_GPa": null, "Young's_modulus_in_GPa": null}, "notes_on_the_results": {"notes": ["Stiffness: no reliable result. Two cells with opposite strains lie on average 0.80 meV per atom lower than they would if their stress were linear in the strain, so the stresses give no reliable elastic constants. That happens where the atoms are about to shift off their places, and any strain of that kind tips them.", "A linear fit to the stresses all the same gives, in GPa, C₁₁ = 257, C₁₂ = 103, C₁₃ = 77.2, C₃₃ = 86.7, C₄₄ = 56.8, C₆₆ = 115 (atoms relaxed under strains of about 1%, x along a and y in the plane of a and b). Hill's mean of those gives a bulk modulus of 105 GPa and a shear modulus of 60.5 GPa. These numbers may be far off, and don't count as results."]}, "run_times": {"this_calculation": ["Our DFT code, PBE relaxation in a fixed cell for the elastic constants, 5 runs (5 atoms, 250 k-points): from 2 s (1 step) to 18 s (9 steps) on 4 vCPUs (AMD EPYC), summing to 52 s."]}}